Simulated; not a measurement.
{"formula": "Lu5Ni19B6", "space_group": "P6/mmm", "property": "orbital make-up of the electronic states", "method": {"name": "r²SCAN, with Löwdin's projections of the states", "program": "our DFT code", "known_error": "In our tests on 61 crystals, our DFT code and VASP agreed within 0.05 eV on a centre and 1 point on a share nine times in ten, but another choice of orbitals often changes a share by 10 to 60% of itself, and typically moves a centre by 0.1 eV, or by 0.3 for an early metal's d and 0.7 for a metal's p."}, "notes": ["Our DFT code projects the states on free atoms' orbitals, made orthogonal by Löwdin's method, and our own script averages over energy, so counts and shares are approximate.", "A shell's centre is the mean energy of the middle 80% of its filled states, over all its element's atoms, and its marks are the means around their 10% and 90% points. Its count includes its share of the bonds, so a formally empty shell has one too.", "Energies are from the Fermi level, and states are counted down to −12 eV, or −17 for Lu 5d and B 2p. A shell may have gaps between its marks, so its centre is a mean and needn't be a level. Weight in a distant band can pull a mark far out, and the centre too.", "Densities of states are of both spins, and are converged to about 5%, except beside narrow peaks and in dips. Those at the Fermi level are averaged over about 0.1 eV, so beside a steep edge they take in its tail.", "The rest of the states lies in shells that aren't named, such as most elements' outer s, or in no orbital, as between the atoms. Most metals' empty p shells aren't projected on, so their neighbours' counts and shares take in part of that weight.", "The d shell of Lu is wide enough to take in part of the neighbours' states, so its weight in the filled states and at the Fermi level can be too high.", "r²SCAN puts Lu's filled 4f levels too high, so their centre is too shallow.", "These states are calculated without spin–orbit coupling, which would split Lu 4f."], "structure": {"cell": {"a": 4.882, "c": 16.846}, "sites": [["Lu", "1a", 0, 0, 0], ["Lu", "2e", 0, 0, 0.2016], ["Lu", "2e", 0, 0, 0.4036], ["Ni", "3g", 0.5, 0, 0.5], ["Ni", "4h", "1/3", "2/3", 0.2044], ["Ni", "6i", 0.5, 0, 0.0855], ["Ni", "6i", 0.5, 0, 0.3224], ["B", "2c", "1/3", "2/3", 0], ["B", "4h", "1/3", "2/3", 0.4088]], "relaxed_in": "r²SCAN", "starting_structure": "a measured one from the Crystallography Open Database"}, "values": {"filled_shells": {"Lu 5d": {"electrons_per_atom": 2.3, "centre_eV": -3.25, "lower_mark_eV": -7.3, "upper_mark_eV": -0.9}, "Lu 4f": {"electrons_per_atom": 14.0, "centre_eV": -4.6, "lower_mark_eV": -4.7, "upper_mark_eV": -4.5}, "Ni 3d": {"electrons_per_atom": 8.8, "centre_eV": -2.33, "lower_mark_eV": -4.3, "upper_mark_eV": -0.8}, "B 2p": {"electrons_per_atom": 2.7, "centre_eV": -4.58, "lower_mark_eV": -7.1, "upper_mark_eV": -1.4}}, "states_at_the_fermi_level_per_eV_per_atom": 0.47, "mean_states_per_eV_per_atom_in_ranges_from_the_fermi_level": {"−1.5 to 0 eV": 1.13, "−0.3 to 0 eV": 0.45, "0 to 0.3 eV": 0.49, "0 to 1.5 eV": 0.5}, "shares_at_the_fermi_level_percent": {"Ni 3d": 62, "B 2p": 12, "Lu 5d": 11, "the rest": 15}, "states_at_the_fermi_level_per_eV_per_atom_of_its_element": {"Lu 5d": 0.31, "Lu 4f": 0.003, "Ni 3d": 0.46, "B 2p": 0.28}}, "ground_state": {"method": "r²SCAN", "program": "our DFT code", "energy_above_hull_meV_per_atom": 6, "magnetic_order": "none"}, "notes_on_the_results": {"notes": ["Within 1.5 eV of the Fermi level the density of states, per eV and atom and averaged over about 0.1 eV, is highest (1.67) at the lower end of that range. Within 1.5 eV of the Fermi level it is lowest (0.40) at +0.65 eV."]}, "run_times": {"this_property": ["Our DFT code, r²SCAN single point with density of states (30 atoms, 243 k-points, 1,024-point k-mesh for the density of states): 3.5 min on 16 vCPUs (Intel Xeon)."]}}